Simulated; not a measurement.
{"formula": "MgAl6O10", "space_group": "Cm", "property": "elastic stiffness", "method": {"name": "r²SCAN, from the stresses under strains of about 1% with the atoms relaxed, at 0 K", "program": "dft", "known_error": "In our tests of r²SCAN on semiconductors and insulators without moments, the bulk modulus was typically 6% from the measured one (167 crystals), and the shear modulus 4%, mostly too high (57)."}, "notes": ["The constants are the independent ones, in Voigt's notation, with x along a and y in the plane of a and b.", "The first three moduli are a polycrystal's, as Hill's means of Reuss's and Voigt's bounds, and they give the sound speeds and the Debye temperature. The hydrostatic bulk modulus is a single crystal's, in the limit of zero pressure. The minimum conductivity is Cahill's estimate of what vibrations alone would carry in the same solid fully disordered, at high temperature, and isn't the crystal's.", "An elastically stable crystal can still have unstable vibrations.", "The remaining notes are on the crystal's structure and ground state.", "The gap in r²SCAN is typically 20 to 30% too narrow, by our tests."], "caution": "The crystal's structure or ground state is in some doubt; see the notes after the results.", "values": {"bulk_modulus_GPa": 207, "shear_modulus_GPa": 112, "young_modulus_GPa": 286, "poisson_ratio": 0.27, "elastically_stable": true, "elastic_constants_GPa": {"C11": 392, "C12": 130, "C13": 99.7, "C22": 407, "C23": 100, "C33": 405, "C44": 94.5, "C55": 91.7, "C66": 135, "C15": 37.0, "C25": -39.7, "C35": -4.7, "C46": -45.6}, "density_g_per_cm3": 3.63, "hydrostatic_bulk_modulus_GPa": 207, "bulk_modulus_bounds_GPa": [207, 207], "shear_modulus_bounds_GPa": [103, 122], "universal_anisotropy_index": 0.97, "bulk_over_shear_modulus": 1.84, "young_moduli_along_x_y_z_GPa": [311, 324, 367], "linear_compressibilities_along_x_y_z_per_TPa": [1.6, 1.54, 1.7], "longitudinal_sound_speed_km_per_s": 9.92, "transverse_sound_speed_km_per_s": 5.57, "mean_sound_speed_km_per_s": 6.19, "debye_temperature_K": 876, "minimum_lattice_thermal_conductivity_W_per_m_K": 2.6}, "structure": {"cell": {"a": 9.772, "b": 5.668, "c": 23.122, "beta": 98.43}, "sites": [["Mg", "2a", 0.0014, 0, 0], ["Mg", "2a", 0.0565, 0, 0.1552], ["Mg", "2a", 0.4064, 0, 0.2056], ["Mg", "2a", 0.6505, 0, 0.9487], ["Al", "2a", 0.1205, 0, 0.8731], ["Al", "2a", 0.1471, 0, 0.3892], ["Al", "2a", 0.1929, 0, 0.6063], ["Al", "2a", 0.2476, 0, 0.7504], ["Al", "2a", 0.3262, 0, 0.9753], ["Al", "2a", 0.4649, 0, 0.3614], ["Al", "2a", 0.5103, 0, 0.578], ["Al", "2a", 0.5286, 0, 0.0781], ["Al", "2a", 0.6003, 0, 0.8072], ["Al", "2a", 0.7314, 0, 0.1799], ["Al", "2a", 0.7262, 0, 0.6832], ["Al", "2a", 0.8044, 0, 0.4115], ["Al", "2a", 0.8566, 0, 0.5557], ["Al", "2a", 0.9334, 0, 0.2834], ["Al", "4b", 0.0799, 0.2503, 0.484], ["Al", "4b", 0.1841, 0.2521, 0.283], ["Al", "4b", 0.2792, 0.2495, 0.0781], ["Al", "4b", 0.3751, 0.2547, 0.8732], ["Al", "4b", 0.4724, 0.2554, 0.6842], ["O", "2a", 0.0705, 0, 0.7211], ["O", "2a", 0.088, 0, 0.2428], ["O", "2a", 0.1643, 0, 0.5293], ["O", "2a", 0.196, 0, 0.0321], ["O", "2a", 0.2768, 0, 0.3326], ["O", "2a", 0.2748, 0, 0.8282], ["O", "2a", 0.3776, 0, 0.1225], ["O", "2a", 0.3814, 0, 0.6306], ["O", "2a", 0.4546, 0, 0.924], ["O", "2a", 0.494, 0, 0.4364], ["O", "2a", 0.5704, 0, 0.7256], ["O", "2a", 0.6024, 0, 0.2367], ["O", "2a", 0.6694, 0, 0.5311], ["O", "2a", 0.6815, 0, 0.0366], ["O", "2a", 0.7765, 0, 0.8329], ["O", "2a", 0.7836, 0, 0.3305], ["O", "2a", 0.8623, 0, 0.1289], ["O", "2a", 0.8739, 0, 0.6348], ["O", "2a", 0.972, 0, 0.9168], ["O", "2a", 0.9913, 0, 0.4322], ["O", "4b", 0.026, 0.2492, 0.8327], ["O", "4b", 0.0377, 0.2356, 0.3307], ["O", "4b", 0.1152, 0.2722, 0.6317], ["O", "4b", 0.1391, 0.2776, 0.1289], ["O", "4b", 0.2163, 0.2502, 0.4307], ["O", "4b", 0.2349, 0.219, 0.9241], ["O", "4b", 0.3254, 0.2776, 0.2368], ["O", "4b", 0.3197, 0.2502, 0.7209], ["O", "4b", 0.4214, 0.2247, 0.032], ["O", "4b", 0.4408, 0.2498, 0.5326]], "relaxed_in": "r²SCAN", "starting_structure": "a calculated one from the Materials Project"}, "ground_state": {"method": "r²SCAN", "program": "dft", "energy_above_hull_meV_per_atom": 38, "magnetic_order": "none"}, "notes_on_the_results": {"notes": ["The remaining notes are on the crystal's structure and ground state.", "Learned potentials relaxed some other structures of this formula and put them higher, and DFT didn't calculate them, so one may still be lower."]}, "run_times": {"this_property": ["r²SCAN relaxation in a fixed cell for the elastic constants, 7 runs (68 atoms, 32 k-points, 6 steps): 52 s to 4.5 min each on 16 vCPUs, summing to 13 min.", "r²SCAN relaxation in a fixed cell for the elastic constants, 2 runs (68 atoms, 32 k-points): 4 s (2 steps) and 6 s (6 steps) on one H100 GPU.", "Together these used 3.5 vCPU-hours and 10 s of an H100."]}}